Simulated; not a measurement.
{"property": "formation energy and charge levels of a defect in a 2D semiconductor or insulator", "host": "monolayer SnS₂ (1T)", "formula": "SnS2", "defect": "O on a site of S beside O on a site of S across the layer", "symbol": "O_S–O_S(across)", "series": ["Atoms on a site of S, beside another of the same across the layer, in monolayer SnS₂, with what is put in changing", "Monolayers with O on the site of an anion beside O on the site of an anion across the layer, with the host changing"], "method": "Plane-wave PAW DFT in our DFT code, on a free-standing monolayer that repeats only in its plane, with no symmetry and no vibrations. r²SCAN+rVV10 made 71 rough relaxations in a cell of 36 sites at one k-point, from different sites, remade bonds, random moves and net spins, and from the lowest neutral shapes among 120 relaxations in a learned potential. The search had no starts from the learned potential PET-MAD. In 3,051 other cases its starts gave a neutral form over 0.1 eV (4% of a typical gap) below the other first starts' in 1.0%, and such a form of another defect in 2.4%. That test covered only neutral states. r²SCAN+rVV10 relaxed the lowest few at each charge in the main cell of 108 sites at Γ, and HSE06, which has no dispersion here, relaxed the lowest few of those, and each charge's shape at the next. r²SCAN+rVV10 also tried HSE06's lowest. rev-vdW-DF2 relaxed only r²SCAN+rVV10's lowest, or failing that HSE06's. Each of these three functionals has its own lattice, which is held. Forces were brought under 0.025 eV/Å. The charges from −2 to +2 were tried. The screened hybrid is a single point on HSE06's structure. It is r²SCAN with a share of exact exchange that follows the sheet's calculated screening, from 13% at short range to 100% at long range. Spin–orbit coupling is only in the values that name it, which are single points with any moment along the normal. Each listed charge's lowest state in the main cell was tested by our DFT code's search for lower electronic states. A charged cell is corrected to a lone defect by our own form of the dielectric-slab correction (after Komsa and others, Phys. Rev. X 4, 031044), with r²SCAN+rVV10's static polarisabilities and the far atoms' potentials.", "lab_check_and_known_error": "This kind missed its lab check for levels, sites and ionisation energies, and passed it for the type of doping. The levels were measured by tunnelling in Mo and W dichalcogenides on substrates, while these sheets are free, and are themselves uncertain by 0.1 to 0.35 eV. With spin–orbit shifts added, HSE06's one-electron levels missed 21 measured depths by 0.30 eV on average (14% of the gap, against a mark of 10%), mostly by being shallower, and ordered 87% of clearly different pairs rightly. Its charge transition levels missed 12 by 0.29 eV (15%), the screened hybrid's by 0.27 (14%), and both ordered only 55% rightly. HSE06 had the measured type of doping in 24 of 26 cases, and the site, shape or spin in 10 of 14, some of them measured on thicker crystals, and two hosts' ionisation energies missed by 3% on average. Before doubtful measurements were set aside those were 25 of 29, 10 of 15 and, for three hosts, 6%. No formation energy was checked against a measurement. In r²SCAN+rVV10, and mostly in Mo and W dichalcogenides, a cell about twice as large moved formation energies and levels by 0.02 eV on average (under 1% of the mean energy or gap), though a shallow carrier's can move by 0.2. In that functional VASP repeated 49 formation energies to 0.02 eV on average (0.7% of their mean size), and 99 levels to under 0.01 eV (0.3% of the gap). In 59 cases from across this kind, a search with three times the starts found an HSE06 state that was over 0.1 eV lower (4% of a typical gap) at 10 of 195 charges, by up to 0.85 eV, though at none in a Mo or W dichalcogenide.", "definitions": "A defect counts as named while its guests stay near their sites and no other atom leaves its own by most of a bond. Other defects of the same atoms, such as swaps, weren't searched in full. Charge transition levels are thermodynamic, between the lowest shapes and spins found at each charge, and include the weakly screened energy of charging a sheet in vacuum. Of the band gaps, only the screened hybrid's and G₀W₀'s have that energy too, so a level just beyond another method's edge (a negative depth) can be inside a free sheet's gap. The screened hybrid's depths can be a few tenths of an eV too large, as its gap is mostly wider than G₀W₀'s and lacks spin–orbit coupling. A substrate or a dielectric would narrow the gap, and make donors and acceptors shallower. A carrier spreads over the cell if its mean weight on the outer half of the atoms is over 60% of that on all. A charge that is only such a carrier isn't counted, and a method that doesn't hold a charge has no value for its levels. A defect that is positive at mid-gap acts as a donor, and one that is negative as an acceptor, while a neutral one may still be a deep trap. There two charges are given where a level lies within 0.1 eV, and a neutral defect's spread carrier counts as given up. The screening length is 2π times the in-plane polarisability. One-electron levels are Kohn–Sham eigenvalues above that method's valence band, aligned by the far atoms with no charge correction. They're among the ten bands on either side of the last filled one, less those that spread over the cell. Without spin or spin–orbit coupling each holds two electrons. HSE06's solid reservoirs have r²SCAN+rVV10's cells, which are scaled to its own minimum unless they hold layers, chains or molecules. In a limit that is rich in one of the host's elements, the monolayer sets the other's, and no further compound is considered. A method in which the monolayer is unstable against its elements has no such limits. Heights count from the bent sheet, and nearest atoms are in Å from the defect's middle, with z along the normal. Moments are Hirshfeld's. A small v is a vacancy.", "notes": ["At the charge +2 the atoms ended as another defect than HSE06's, or didn't settle, in rev-vdW-DF2, so those values are left out.", "At the charge +1, HSE06 didn't hold a further hole at the defect, though a run held it with the same atoms as another defect.", "At the charge -1, r²SCAN+rVV10 didn't hold a further electron at the defect.", "At the charge -2, r²SCAN+rVV10 didn't hold a further electron at the defect.", "In the screened hybrid the charge +2 isn't listed as stable, since it's the lowest only at Fermi levels where the perfect sheet itself traps carriers, or within 0.05 eV of those."], "host_values": {"lattice_constants_Å": {"HSE06": [3.66], "r²SCAN+rVV10": [3.655], "rev-vdW-DF2": [3.683]}, "bonds_in_HSE06_Å": {"Sn–S": [2.56]}, "band_gap_eV": {"HSE06": 2.52, "screened hybrid": 3.58, "r²SCAN+rVV10": 1.95, "rev-vdW-DF2": 1.48, "r²SCAN+rVV10 with spin–orbit coupling": 1.96, "G₀W₀ from r²SCAN, on HSE06's structure": 3.38}, "valence_band_from_the_vacuum_eV": {"HSE06": -7.44, "screened hybrid": -8.03, "r²SCAN+rVV10": -7.11, "rev-vdW-DF2": -6.95, "r²SCAN+rVV10 with spin–orbit coupling": -7.11}, "static_screening_length_in_r²SCAN+rVV10_Å": 46.2, "carriers_trapped_by_the_perfect_sheet": {"about": "In the same cells and methods, the sheet with no defect was searched for a pair of holes or of electrons that traps itself, from joined atoms and broken bonds, and in HSE06 for a single carrier, from a few distortions. A positive depth means that they are lower trapped than in the band, and a negative one that the state is metastable. No barrier to trapping was calculated, and none of this was checked against a measurement.", "states": [{"carriers": "two holes", "structure_in_HSE06": "Of the host's atoms, these have drawn together: S–S from 3.66 to 2.11 Å. Of the host's atoms, these have drawn apart: S–Sn from 2.56 to 3.73 Å and S–Sn from 2.56 to 3.74 Å. The sheet bends by 0.2 Å across the cell.", "transition": "(+2/0)", "above_the_valence_band_eV": {"HSE06": 0.08, "screened hybrid": 0.51, "r²SCAN+rVV10": -0.37}}]}, "formation_energy_eV_per_formula_unit": {"HSE06": -1.36, "r²SCAN+rVV10": -1.38, "rev-vdW-DF2": -1.11}}, "formation_energy_when_neutral_eV": {"from O₂ gas and α-S": {"HSE06": -2.62, "r²SCAN+rVV10": -3.14, "rev-vdW-DF2": -3.08}, "on the two limits": "They are lower bounds, since a guest's own compounds with the host's elements may form first, which can raise them by several eV.", "Sn-rich, with O from O₂ gas": {"HSE06": -3.98, "r²SCAN+rVV10": -4.52, "rev-vdW-DF2": -4.18}, "S-rich, with O from O₂ gas": {"HSE06": -2.62, "r²SCAN+rVV10": -3.14, "rev-vdW-DF2": -3.08}}, "energy_to_part_it_into_its_two_neutral_defects_eV": {"HSE06": 0.12, "r²SCAN+rVV10": 0.12, "rev-vdW-DF2": 0.11}, "charge_with_the_Fermi_level_at_mid_gap": {"HSE06": "0", "screened hybrid": "0", "r²SCAN+rVV10": "0", "rev-vdW-DF2": "0"}, "charges_stable_within_the_gap": {"HSE06": [0], "screened hybrid": [0]}, "charge_transition_levels": [{"transition": "(+2/0)", "caution": "Some of these results are doubtful; see the notes after them.", "from_the_vacuum_eV": {"HSE06": -7.55, "screened hybrid": -7.73, "r²SCAN+rVV10": -7.74, "r²SCAN+rVV10 with spin–orbit coupling": -7.74}, "above_the_valence_band_eV": {"HSE06": -0.11, "screened hybrid": 0.3, "r²SCAN+rVV10": -0.63, "r²SCAN+rVV10 with spin–orbit coupling": -0.63}, "below_the_conduction_band_eV": {"HSE06": 2.64, "screened hybrid": 3.29, "r²SCAN+rVV10": 2.58, "r²SCAN+rVV10 with spin–orbit coupling": 2.58}, "notes_on_the_results": {"caution": ["In HSE06 and the screened hybrid the perfect sheet's own level for trapped holes is deeper than this one or within 0.2 eV of it, so in this step the defect holds them little better, if at all. At the charge +2 the carrier is lower when spread over the cell in r²SCAN+rVV10, where a higher state that holds it is counted."]}}], "agreement_of_the_methods": "HSE06, r²SCAN+rVV10 and rev-vdW-DF2 agree on the sign of the formation energy from the elements, and span 0.52 eV, or 17% of the largest. HSE06, screened hybrid, r²SCAN+rVV10 and rev-vdW-DF2 agree on its charge at mid-gap. From the vacuum, the 3 functionals' (+2/0) levels span 0.19 eV, or 8% of HSE06's gap.", "states": [{"charge": 2, "method": "HSE06", "net_spin_μB": 0, "structure": "One O lies 1.94 Å inwards and 1.15 Å sideways from a site of S, with 1 S at 1.68 Å and 2 Sn at 2.05 and 2.32 Å. From it, that site's other neighbours are 1 Sn at 3.45 Å. One O lies 1.05 Å inwards from a site of S, with 3 Sn at 2.08, 2.10 and 2.24 Å. The two sites are 3.59 Å apart. Of the host's atoms, these have drawn apart: S–Sn from 2.56 to 3.19 Å. The sheet bends by 0.3 Å across the cell. The O and the other O are 2.68 Å apart.", "Bader_charges_e": ["O -1.23", "O -1.26"], "one_electron_levels_in_the_gap_eV": {"HSE06": [], "r²SCAN+rVV10 with spin–orbit coupling": []}, "charge_correction_eV": 2.41, "nearest_atoms": ["O -1.17 -0.17 -0.56", "O 1.49 -0.43 -0.32", "S -2.32 -0.51 -1.75", "Sn -0.07 -1.76 0.14", "Sn 1.73 1.62 -0.03", "Sn 3.35 -1.47 0.40", "Sn -2.35 1.82 -0.34", "S -0.23 2.49 -1.40", "S 3.38 0.72 1.68", "S 1.52 -2.66 1.75", "S -2.15 -2.51 1.33", "Sn -4.04 -1.55 -0.20", "S -3.86 0.63 1.19", "S 3.30 -3.48 -1.21", "S 1.47 3.65 1.44", "S -0.20 -3.56 -1.46", "S 5.05 -0.48 -1.22", "S -2.17 3.69 1.32", "S 3.41 2.63 -1.46"]}, {"charge": 0, "method": "HSE06", "net_spin_μB": 0, "structure": "One O lies 0.68 Å inwards from a site of S, with 3 Sn at 2.13 (×2) and 2.15 Å. One O lies 0.67 Å inwards from a site of S, with 3 Sn at 2.13 (×2) and 2.15 Å. The two sites are 3.59 Å apart. The O and the other O are 2.64 Å apart.", "Bader_charges_e": ["O -1.27", "O -1.27"], "one_electron_levels_in_the_gap_eV": {"HSE06": [], "r²SCAN+rVV10 with spin–orbit coupling": []}, "nearest_atoms": ["O -0.94 0.54 0.75", "O 0.94 -0.54 -0.76", "Sn -0.83 -1.44 0.00", "Sn 0.83 1.44 0.00", "Sn -2.65 1.53 -0.11", "Sn 2.65 -1.53 0.11", "S -0.85 2.60 -1.54", "S 0.85 -2.60 1.54", "S -2.68 -0.56 -1.54", "S 2.68 0.56 1.54", "S 0.85 3.61 1.42", "S 2.70 2.54 -1.43", "S -2.70 -2.54 1.42", "S -0.85 -3.61 -1.43", "S -2.69 3.61 1.38", "S 2.70 -3.61 -1.38", "S 4.47 -0.53 -1.38", "S -4.47 0.53 1.38"]}], "run_times": ["r²SCAN+rVV10 single point in our DFT code (36 atoms): 12 s on 4 vCPUs (AMD EPYC).", "r²SCAN+rVV10 rough relaxations of the search, up to eight in turn, in our DFT code, 15 runs (36 atoms): 31 to 574 s each on 4 vCPUs (AMD EPYC 9755).", "relaxations with a learned potential, and not DFT (36 atoms): 7 s on one shared H100.", "r²SCAN+rVV10 single point in our DFT code, 4 runs (108 atoms): 35 to 106 s each on 16 vCPUs (AMD EPYC, AMD EPYC 9755).", "r²SCAN+rVV10 relaxation in our DFT code, 6 runs (108 atoms): 145 to 256 s each on 16 vCPUs (AMD EPYC 9755).", "HSE06 single point in our DFT code (108 atoms): 15 s on one H200.", "HSE06 relaxation in our DFT code, 4 runs (108 atoms): 19 to 49 s each on one H100.", "HSE06 search for a lower electronic state in our DFT code, 2 runs (108 atoms): 40 s each on one H100.", "r²SCAN+rVV10 search for a lower electronic state in our DFT code, 2 runs (108 atoms): 218 to 278 s each on 16 vCPUs (AMD EPYC 9755, Intel Xeon 6975P-C).", "screened hybrid single point in our DFT code (108 atoms): 28 s on one H200.", "screened hybrid single point with a search for a lower electronic state in our DFT code, 2 runs (108 atoms): 44 to 56 s each on one H100.", "rev-vdW-DF2 single point in our DFT code (108 atoms): 37 s on 16 vCPUs (AMD EPYC).", "rev-vdW-DF2 relaxation with a search for a lower electronic state in our DFT code, 2 runs (108 atoms): 102 to 272 s each on 16 vCPUs (AMD EPYC 9755, Intel Xeon 6975P-C).", "r²SCAN+rVV10 spin–orbit single point in our DFT code (108 atoms): 14 s on one H200.", "r²SCAN+rVV10 spin–orbit single point with a search for a lower electronic state in our DFT code, 2 runs (108 atoms): 14 to 19 s each on one H100."]}